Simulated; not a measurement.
{"formula": "Zr4WZn3", "space_group": "P4/mmm", "property": "orbital make-up of the electronic states", "method": {"name": "r²SCAN, with Löwdin's projections of the states", "program": "our DFT code", "known_error": "In our tests on 61 crystals, our DFT code and VASP agreed within 0.05 eV on a centre and 1 point on a share nine times in ten, but another choice of orbitals often changes a share by 10 to 60% of itself, and typically moves a centre by 0.1 eV, or by 0.3 for an early metal's d and 0.7 for a metal's p."}, "notes": ["Our DFT code projects the states on free atoms' orbitals, made orthogonal by Löwdin's method, and our own script averages over energy, so counts and shares are approximate.", "A shell's centre is the mean energy of the middle 80% of its filled states, over all its element's atoms, and its marks are the means around their 10% and 90% points. Its count includes its share of the bonds, so a formally empty shell has one too.", "In our tests against measurement (in arXiv:1505.05245 and arXiv:2007.11150), r²SCAN put the d states of Zn and Cd 1.6 to 3.2 eV too high.", "Energies are from the Fermi level, and states are counted down to −17 eV. A shell may have gaps between its marks, so its centre is a mean and needn't be a level. Weight in a distant band can pull a mark far out, and the centre too.", "Densities of states are of both spins, and are converged to about 5%, except beside narrow peaks and in dips. Those at the Fermi level are averaged over about 0.1 eV, so beside a steep edge they take in its tail.", "The rest of the states lies in shells that aren't named, such as most elements' outer s, or in no orbital, as between the atoms. Most metals' empty p shells aren't projected on, so their neighbours' counts and shares take in part of that weight.", "These states are calculated without spin–orbit coupling, which would split W 5d."], "structure": {"cell": {"a": 3.37, "c": 13.103}, "sites": [["Zr", "2g", 0, 0, 0.1214], ["Zr", "2g", 0, 0, 0.3747], ["W", "1c", 0.5, 0.5, 0], ["Zn", "1d", 0.5, 0.5, 0.5], ["Zn", "2h", 0.5, 0.5, 0.2503]], "relaxed_in": "r²SCAN", "starting_structure": "a calculated one from the Alexandria database"}, "values": {"filled_shells": {"Zr 4d": {"electrons_per_atom": 3.4, "centre_eV": -1.66, "lower_mark_eV": -4.5, "upper_mark_eV": -0.3}, "W 5d": {"electrons_per_atom": 5.1, "centre_eV": -1.53, "lower_mark_eV": -3.1, "upper_mark_eV": -0.5}, "Zn 3d": {"electrons_per_atom": 9.9, "centre_eV": -7.15, "lower_mark_eV": -7.3, "upper_mark_eV": -7.0}}, "states_at_the_fermi_level_per_eV_per_atom": 0.59, "mean_states_per_eV_per_atom_in_ranges_from_the_fermi_level": {"−1.5 to 0 eV": 1.0, "−0.3 to 0 eV": 0.73, "0 to 0.3 eV": 0.53, "0 to 1.5 eV": 0.55}, "shares_at_the_fermi_level_percent": {"Zr 4d": 57, "W 5d": 16, "Zn 3d": 1, "the rest": 27}, "states_at_the_fermi_level_per_eV_per_atom_of_its_element": {"Zr 4d": 0.67, "W 5d": 0.77, "Zn 3d": 0.012}}, "ground_state": {"method": "r²SCAN", "program": "our DFT code", "energy_above_hull_meV_per_atom": 61, "magnetic_order": "none"}, "notes_on_the_results": {"notes": ["Within 1.5 eV of the Fermi level the density of states, per eV and atom and averaged over about 0.1 eV, is highest (1.28) at −0.75 eV. It stays above half of that from −1.63 to −0.03 eV, which reaches beyond those 1.5 eV. Within 1.5 eV of the Fermi level it is lowest (0.40) at +0.55 eV."]}, "run_times": {"this_property": ["Our DFT code, r²SCAN single point with density of states (8 atoms, 363 k-points, 1,805-point k-mesh for the density of states): 32 s on 4 vCPUs (AMD EPYC)."]}}